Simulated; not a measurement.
{"formula": "Ta2Pt3Zn", "space_group": "P4/mmm", "property": "electric field gradients and quadrupole couplings", "method": {"name": "r²SCAN", "program": "dft", "known_error": "These runs use's own PAW data, which differ from the ground state's."}, "notes": ["The gradients are for atoms at rest. Vzz is the tensor's principal value of largest size. A coupling is the size of eQVzz/h, for the isotope's tabulated quadrupole moment Q (Stone, IAEA, INDC(NDS)-0833, 2021). A site's number counts its element's sites in the structure's order.", "Spin–orbit coupling is left out, which can move the gradients at and beside Ta and Pt. In our tests it moved some heavy elements' by next to nothing, and Bi's in Bi₂Se₃ by over half."], "caution": "Some of these results are doubtful; see the notes after them.", "values": {"sites": {"Ta": {"Vzz_1e21_V_per_m2": 3.93, "asymmetry": 0.0, "isotope": "181Ta", "quadrupole_coupling_size_MHz": 301, "highest_NQR_line_MHz": 64.5}, "Pt1": {"Vzz_1e21_V_per_m2": -21.1, "asymmetry": 0.0, "Vzz_axis": "along c"}, "Pt2": {"Vzz_1e21_V_per_m2": 4.3, "asymmetry": 0.0, "Vzz_axis": "along c"}, "Zn": {"Vzz_1e21_V_per_m2": null}}}, "structure": {"cell": {"a": 2.829, "c": 11.601}, "sites": [["Ta", "2g", 0, 0, 0.1755], ["Pt", "1c", 0.5, 0.5, 0], ["Pt", "2h", 0.5, 0.5, 0.3449], ["Zn", "1b", 0, 0, 0.5]], "relaxed_in": "r²SCAN", "starting_structure": "a guess, made by putting other elements into another crystal's structure, and relaxing or resizing it with learned potentials"}, "ground_state": {"method": "r²SCAN", "program": "dft", "energy_above_hull_meV_per_atom": 1, "magnetic_order": "none"}, "notes_on_the_results": {"notes": ["In 10²¹ V/m², Vzz comes out as +0.03 (asymmetry 0.00) at Zn. That isn't given as a value, since it changes much with the k-points.", "By Löwdin's projections in the DFT code, Pt1's d orbitals hold 8.82 electrons, and dxy + dx²−y² − (dxz + dyz)/2 − dz² is +0.02, with z along the axis of Vzz; Pt2's d orbitals hold 9.04 electrons, and dxy + dx²−y² − (dxz + dyz)/2 − dz² is −0.02, with z along the axis of Vzz. These counts move charge from anions to cations, so they compare only between sites with like neighbours, and to about 0.03 electron. A positive imbalance makes Vzz more positive, but uneven p orbitals, which aren't counted, often outweigh it.", "The gradient at Pt1 and Pt2 is what is left of large parts that cancel.", "At Ta, a coarser mesh of k-points may change the gradient by up to a quarter, or by 0.04 × 10²¹ V/m² where it is small.", "We haven't compared a gradient at Pt1 and Pt2 with measurement, so the known error doesn't cover it."]}, "run_times": {"this_property": ["r²SCAN single point with electric field gradients (6 atoms, 4,000 k-points): 79 s on 4 vCPUs (Intel Xeon).", "r²SCAN single point with electric field gradients on a coarser k-mesh as a check (6 atoms, 1,936 k-points): 50 s on 4 vCPUs (Intel Xeon).", "r²SCAN single point (6 atoms, 864 k-points): 16 s on 4 vCPUs (AMD EPYC).", "Together these used 9.7 vCPU-minutes."]}}